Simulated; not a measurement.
{"reaction": "Fe(C6H6)(dmbd) → Fe(dmbd) + C6H6", "what": "Loss of C6H6 from (benzene)(2,3-dimethylbutadiene)iron as a neutral molecule, in the gas", "ligands": {"C6H6": "benzene", "dmbd": "2,3-dimethylbutadiene"}, "about": "Each species is calculated as one uncharged molecule in vacuum, in its lowest form found, whatever its form in a real solid, liquid or vapour. Molecules are chosen to fill series, and some have never been made.", "series": ["Loss of C6H6 from Fe(C6H6)Z (Z neutral) as a neutral molecule, in the gas"], "method": {"program": "The DFT code, in Gaussian basis sets, with all electrons and scalar relativity (X2C).", "structures": "Shapes, conformers and spins were searched with the learned potential OrbMol-v2. The lowest few of each spin were then relaxed in PBE0-D3(BJ), which also gave the harmonic vibrations. That used x2c-TZVPPall on C and H, and the energies' basis on other atoms.", "energies": "Single points on those structures, each with a search for lower electronic states, in x2c-TZVPPall (quadruple zeta from K on) with added diffuse functions, and with no counterpoise correction. Open shells are unrestricted, and so is a singlet where that lowers it. Each species has the spin that is lowest in ωB97M-V, which is the main method. ωB97M(2) is a double hybrid. Its second-order term can fail badly for a partly filled d shell, above all in the first row.", "CCSD(T)": "On restricted Hartree–Fock orbitals, in x2c-TZVPPall, plus MP2's change on going to x2c-QZVPPall with added diffuse functions. Hf to Hg instead have cc-pwCVTZ-PP and cc-pwCVQZ-PP, with core potentials. The valence is correlated, with any shells just under it, and the rest is frozen. It isn't extrapolated to a complete basis.", "thermal_terms": "An ideal gas at 1 bar, of rigid rotors with PBE0-D3(BJ)'s unscaled harmonic vibrations. The entropy of modes under about 100 cm⁻¹ is damped by Grimme's formula. Only one conformer counts, so entropies and free energies of floppy molecules are rough. All the methods share these terms, and the spin–orbit shift.", "charges_and_bond_orders": "Intrinsic charges and spin populations come from the DFT code's own form of intrinsic atomic orbitals, and bond orders are Wiberg–Mayer indices in similar orbitals.", "spin_orbit_coupling": "Only degenerate radicals' first-order lowering is counted, from their PBE0 orbitals, or for a free atom from the DFT code's built-in PBE atom."}, "check_against_measurements": "This reaction counts as unchecked, as the check had too few cases like it. On 25 measured binding enthalpies of neutral ligands (mostly CO on transition metals, and amines and ethers on group 13), ωB97M-V is off by a mean of 13 kJ/mol (12%), and misses the marks that were set beforehand.", "check_of_the_search": "Of 139 random reactions that were searched again, with 2.5 times the effort and other random starts, 0 of 263 species and 2 of 32 saddles came out over 4 kJ/mol lower. The largest fall in a barrier was 41 kJ/mol (13%). The reaction enthalpies moved by a mean of 0.1 kJ/mol (0.04%). That leaves out 1 whose repeat hadn't ended.", "doubts": ["Some of these results are doubtful; see the notes after them."], "products_less_reactants": {"enthalpy_at_298_K_kJ_per_mol": {"ωB97M-V": 183.1, "PBE0-D3(BJ)": 157.1, "r²SCAN-D4": 241.5, "ωB97M(2)": 479.7, "CCSD(T)": 295.6}, "agreement": "The 5 values agree on its sign. They span 323 kJ/mol, or 176% of ωB97M-V's.", "its_parts_kJ_per_mol": {"ωB97M-V electronic energy": 194.4, "spin–orbit shift": 0.0, "PBE0-D3(BJ) zero-point energy": -15.5, "heating to 298 K": 4.2}, "PBE0-D3(BJ)_entropy_at_298_K_J_per_mol_K": 213, "ωB97M-V_Gibbs_energy_at_1_bar_kJ_per_mol": {"298 K": 120, "500 K": 76, "700 K": 34}, "D3(BJ)_dispersion's_part_of_PBE0's_value_kJ_per_mol": 22.9}, "the_broken_bond_in_PBE0-D3(BJ)": {"ligand": "C6H6", "binds": "by 6 of its 6 possible donor atoms", "distances_Å": {"Fe–C": [2.055, 2.056, 2.056, 2.056, 2.076, 2.076]}, "sum_of_those_bonds'_orders": 1.82, "ligand's_intrinsic_charge_e": -0.24, "ligand's_Bader_charge_e": -0.24, "electronic_energy_to_part_the_unrelaxed_fragments_kJ_per_mol": 240, "their_relaxation_afterwards_kJ_per_mol": {"the rest": -60, "the ligand": -11}}, "ceilings_on_the_rate": {"method": "A rough ceiling, as no path was searched: the equilibrium constant, times the rate at which the two products would rejoin if every collision of hard spheres 5 Å across did so, and at most kT/h. A barrier to rejoining, a change of spin or the need to line up makes the real rate lower, perhaps by powers of ten. It's the forward rate alone, in the high-pressure limit, so a small molecule at a reactor's pressure can be far slower, and a surface far faster. The rates aren't checked against measurements, and an error of 10 kJ/mol changes one 8-fold at 300 °C. The methods share their entropies, whose error can be tenfold too, and isn't in the spread.", "200 °C": {"log10_of_the_rate_per_s": {"ωB97M-V": 0.7, "PBE0-D3(BJ)": 3.5, "r²SCAN-D4": -5.8, "ωB97M(2)": -32.1, "CCSD(T)": -11.8}, "spread_across_methods_in_powers_of_ten": 35.6, "in_ωB97M-V": {"set_by": "the products' parting", "ΔH_kJ_per_mol": 182, "log10_of_the_prefactor_of_exp(−ΔH/RT)_per_s": 20.8}}, "300 °C": {"log10_of_the_rate_per_s": {"ωB97M-V": 4.1, "PBE0-D3(BJ)": 6.5, "r²SCAN-D4": -1.2, "ωB97M(2)": -22.9, "CCSD(T)": -6.1}, "spread_across_methods_in_powers_of_ten": 29.4, "in_ωB97M-V": {"set_by": "the products' parting", "ΔH_kJ_per_mol": 181, "log10_of_the_prefactor_of_exp(−ΔH/RT)_per_s": 20.6}}, "400 °C": {"log10_of_the_rate_per_s": {"ωB97M-V": 6.6, "PBE0-D3(BJ)": 8.6, "r²SCAN-D4": 2.0, "ωB97M(2)": -16.5, "CCSD(T)": -2.2}, "spread_across_methods_in_powers_of_ten": 25.0, "in_ωB97M-V": {"set_by": "the products' parting", "ΔH_kJ_per_mol": 180, "log10_of_the_prefactor_of_exp(−ΔH/RT)_per_s": 20.5}}}, "species": [{"species": "Fe(C6H6)(dmbd)", "name": "(benzene)(2,3-dimethylbutadiene)iron", "formula": "C12H16Fe", "spin": "singlet", "spins_tried": ["singlet", "triplet"], "starts_relaxed": {"by the learned potential": 38, "by DFT, until clearly higher": 3}, "in_PBE0-D3(BJ)": {"bonds_to_the_centre": [{"ligand": "C6H6", "count": 1, "binds": "by 6 of its 6 possible donor atoms", "distances_Å": {"Fe–C": [2.055, 2.056, 2.056, 2.056, 2.076, 2.076]}, "sum_of_those_bonds'_orders": 1.82, "ligand's_intrinsic_charge_e": -0.24}, {"ligand": "dmbd", "count": 1, "binds": "by 4 of its 4 possible donor atoms", "distances_Å": {"Fe–C": [1.996, 1.997, 2.03, 2.03]}, "sum_of_those_bonds'_orders": 1.92, "ligand's_intrinsic_charge_e": -0.5}], "angles_degrees": {"C6H6–Fe–dmbd": [174]}, "centre's_charge_e": {"intrinsic": 0.74, "Bader": 0.76}, "dipole_moment_D": 1.67, "highest_filled_level_eV": -5.27, "orbital_gap_eV": 5.0, "zero_point_energy_kJ_per_mol": 649.5, "entropy_at_298_K_J_per_mol_K": 446, "strongest_harmonic_infrared_bands_[cm⁻¹,km/mol]": [[452, 31], [3039, 77], [3114, 56], [3128, 49], [3188, 37]], "atoms_Å": "Fe 0.000 0.000 0.000; C -0.203 -1.986 -0.493; C 1.029 -1.773 0.156; C 1.088 -1.096 1.387; C -0.093 -0.592 1.966; C -1.336 -0.838 1.350; C -1.383 -1.516 0.119; H -0.237 -2.449 -1.468; H 1.948 -2.051 -0.341; H 2.049 -0.861 1.826; H -0.044 0.003 2.869; H -2.239 -0.405 1.759; H -2.324 -1.596 -0.408; C 1.429 0.911 -1.119; C 0.907 1.775 -0.115; C 1.781 2.379 0.940; C -0.510 1.925 -0.135; C -1.267 2.703 0.896; C -1.173 1.187 -1.156; H 1.118 0.995 -2.154; H 2.467 0.614 -1.001; H 2.693 1.792 1.057; H 1.292 2.449 1.912; H 2.083 3.391 0.651; H -2.285 2.320 0.986; H -0.802 2.672 1.882; H -1.343 3.754 0.601; H -2.254 1.115 -1.068; H -0.822 1.202 -2.182"}}, {"species": "Fe(dmbd)", "name": "(2,3-dimethylbutadiene)iron", "formula": "C6H10Fe", "spin": "quintet", "⟨S²⟩_in_ωB97M-V": 6.058, "spins_tried": ["singlet", "triplet", "quintet"], "electronic_energies_of_other_low_spins_over_this_one_kJ_per_mol": {"broken-symmetry triplet (a mixture of spins, with ⟨S²⟩ = 2.32 in ωB97M-V)": {"ωB97M-V": 29.9, "PBE0-D3(BJ)": 51.6, "r²SCAN-D4": 39.7, "ωB97M(2)": 3.2}}, "starts_relaxed": {"by the learned potential": 90, "by DFT, until clearly higher": 3}, "in_PBE0-D3(BJ)": {"bonds_to_the_centre": [{"ligand": "dmbd", "count": 1, "binds": "by 4 of its 4 possible donor atoms", "distances_Å": {"Fe–C": [2.043, 2.043, 2.304, 2.304]}, "sum_of_those_bonds'_orders": 1.47, "ligand's_intrinsic_charge_e": -0.77}], "centre's_charge_e": {"intrinsic": 0.77, "Bader": 0.65}, "centre's_intrinsic_spin_population": 3.92, "dipole_moment_D": 0.98, "highest_filled_level_eV": -4.73, "orbital_gap_eV": 3.25, "zero_point_energy_kJ_per_mol": 368.9, "entropy_at_298_K_J_per_mol_K": 391, "strongest_harmonic_infrared_bands_[cm⁻¹,km/mol]": [[611, 112], [876, 30], [1242, 34], [1513, 71], [3033, 76]], "atoms_Å": "Fe 0.000 0.000 0.000; C -0.807 -1.877 -0.004; C -0.161 -1.909 1.281; C -1.000 -2.256 2.479; C 1.116 -1.369 1.479; C 1.609 -1.160 2.884; C 1.854 -0.753 0.410; H -1.823 -2.244 -0.062; H -0.219 -2.142 -0.888; H -1.208 -1.386 3.111; H -1.954 -2.684 2.175; H -0.492 -2.988 3.112; H 1.732 -2.116 3.399; H 2.576 -0.659 2.885; H 0.919 -0.565 3.489; H 1.879 -1.255 -0.562; H 2.801 -0.291 0.657"}}, {"species": "C6H6", "name": "benzene", "formula": "C6H6", "smiles": "c1ccccc1", "spin": "singlet"}], "notes_on_the_results": {"doubts": ["ωB97M-V's reaction energy is 112 kJ/mol below CCSD(T)'s 307 (both electronic), so the main value is unsure.", "The reaction energy by ωB97M(2) lies 238 kJ/mol outside the range of ωB97M-V, PBE0-D3(BJ) and r²SCAN-D4. Either side may be wrong, as where one determinant describes a species badly.", "CCSD(T) is unsure for Fe(C6H6)(dmbd), whose T1 diagnostic is 0.055.", "The DFT code warned of Fe(C6H6)(dmbd) in CCSD(T) (failed full ci check), so that method's value is less sure.", "CCSD(T) is unsure for Fe(dmbd), whose T1 diagnostic is 0.050."]}, "run_times": ["search over shapes, conformers and spins, with the learned potential OrbMol-v2, 3 runs (12 to 29 atoms): 19 to 275 s each on 4 vCPUs (AMD EPYC, Intel Xeon).", "PBE0-D3(BJ) relaxations and vibrations, in the DFT code (29 atoms): 1,082 s on 16 vCPUs (AMD EPYC).", "single points in four functionals, with PBE0's charges and bond orders, in the DFT code (29 atoms): 931 s on 16 vCPUs (AMD EPYC).", "PBE0-D3(BJ) relaxations and vibrations, in the DFT code (17 atoms): 813 s on 8 vCPUs (AMD EPYC).", "single points in four functionals, with PBE0's charges and bond orders, in the DFT code, 2 runs (17 atoms): 375 to 496 s each on 8 vCPUs (AMD EPYC).", "PBE0-D3(BJ) relaxations and vibrations, in the DFT code (12 atoms): 37 s on 4 vCPUs (AMD EPYC).", "single points in four functionals, with PBE0's charges and bond orders, in the DFT code (12 atoms): 59 s on 4 vCPUs (AMD EPYC).", "CCSD(T) in a triple-zeta basis, and MP2 in a quadruple-zeta one, in the DFT code (29 atoms): 92 s on one H200.", "CCSD(T) in a triple-zeta basis, and MP2 in a quadruple-zeta one, in the DFT code, in which at least one calculation stopped for want of memory (17 atoms): 445 s on 16 vCPUs (AMD EPYC).", "CCSD(T) in a triple-zeta basis, and MP2 in a quadruple-zeta one, in the DFT code (17 atoms): 2,516 s on 32 vCPUs (AMD EPYC).", "CCSD(T) in a triple-zeta basis, and MP2 in a quadruple-zeta one, in the DFT code (12 atoms): 21 s on 16 vCPUs (AMD EPYC).", "PBE0-D3(BJ) single points of the two unrelaxed fragments, in the DFT code (17 atoms): 21 s on 8 vCPUs (AMD EPYC)."]}